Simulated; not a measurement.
{"material": "amorphous SiO₂/largely crystalline HfO₂ with an oxide layer of 75% W and 25% Pb", "family": "dipole layers between amorphous silica and largely crystalline hafnia", "design": {"dopant": "Pb", "codopant": "W", "share": 75}, "added_cations_1e14_per_cm2": {"Pb": 1.81, "W": 5.44}, "method": "Learned potentials made this structure. NEP89 quenched the two films, and PET-MAD relaxed them, and then, with every mass set to 25 u, melted the middle of the stack at 5000 K, held it at 3200 K for 4.5 ps, cooled it to 1400 K in 9 ps and then to 100 K, and relaxed it. r²SCAN at 500 eV (PAW, Γ point, dipole correction) then relaxed it for up to 12 steps, towards 0.12 eV/Å. Atoms tagged 0 stayed where the potentials put them, and those tagged 2 moved as one body. The undoped stacks' and crystalline oxides' values were calculated beforehand in the DFT code, with the same PAW files. A threshold shift is the vacuum step of a blank, which is the same stack with a layer of HfO₂, less this stack's.", "check_against_measurements": "This method missed its check: for six elements, differences between mean shifts were 0.32 V off, where 0.25 was allowed and predicting no change gives 0.44. That supports a large change's direction, and not its size. The other quantities are unchecked. No measured shift was compared for Pb. No measured shift was compared for W.", "limits": "There is no silicon channel, gate metal or fixed charge, and the layer was put at the interface by hand. The potentials have no explicit long-range electrostatics. PET-MAD's energies favour large dipoles more than r²SCAN's do, so it probably exaggerates differences between layers. The slab's free faces can set its gap. The melt's height is fixed by an assumed volume for each oxide, which the added thickness mostly repeats.", "note": "This is one small glass. Its step scatters from glass to glass by 0.6 to 1.2 V, depending on the layer, so only the mean of many is a prediction. A state's shares are as the DFT code divides it among the atoms, and another division would give other shares.", "zero_of_the_shifts": "The blank only adds HfO₂ to HfO₂, which should shift nothing, yet its vacuum step lies 0.26 ± 0.05 V from that of the stack with no layer, for an unknown cause. So the zero of these shifts is unsure by about that much, and those from the blank were mostly more negative than the measured ones.", "threshold_shift_of_all_cells_V": {"mean": -0.523, "standard_error": 0.065, "cells": 128, "mean_from_the_stack_with_no_layer": -0.258}, "r2SCAN": {"vacuum_step_hafnia_less_silica_eV": -2.036, "slab_gap_eV": 2.364, "highest_filled_state_shares": {"O": 0.95, "Si": 0.05, "Hf": 0.0, "W": 0.0, "Pb": 0.0}, "lowest_empty_state_shares": {"O": 0.39, "Si": 0.01, "Hf": 0.03, "W": 0.55, "Pb": 0.03}, "threshold_shift_V": -0.35, "largest_force_left_eV_per_angstrom": 0.066, "dopants": {"Pb": {"effective_coordination_number": 3.71, "oxygen_bond_angstrom": 2.402, "share_of_its_oxygens_on_Si": 0.25, "share_of_its_oxygens_on_Hf": 0.38}, "W": {"effective_coordination_number": 4.22, "oxygen_bond_angstrom": 1.806, "share_of_its_oxygens_on_Si": 0.15, "share_of_its_oxygens_on_Hf": 0.54}}, "Si_O_Si_bridges": 44, "oxygens_on_one_Si": 9, "O_O_bonds": 0}, "structure_from_the_learned_potentials": {"cell_angstrom": [10.5, 10.5, 31.0], "elements": "O Si Si Si O O O Si O O O Si Si O Si O Si Si Si O Si O O Si O O O Si Si O O O O O Si O O Si O O Si O O O O Si O O Si O O O O Si O Si O O O Si Si O O Si O O O O O O O O Hf O O Hf O O O O Hf O O Hf Hf O Hf O O O Hf O Hf O O O O O Hf O Hf O O O Hf O O Hf O O Hf Hf O O Hf O O O O Hf Hf O O O O Hf O Hf O O Hf O O O Hf O O O Hf O Hf O O Hf O O W W O O O O W O O O O O O O W O W O O O Pb O W Pb O O", "tags": "1110001111100100011011100101100111000101100000110010101100000111001000012121221112122112221111122121211122121111212222112211112222121122222211211111111111111111111111111111", "positions_angstrom": [[5.696, 4.772, 11.907], [4.361, 5.316, 11.075], [6.261, 7.431, 9.558], [1.159, 3.825, 6.26], [6.919, 7.622, 6.276], [6.469, 1.469, 6.497], [10.052, 4.174, 10.208], [8.851, 3.631, 11.16], [4.923, 6.018, 16.163], [7.855, 0.541, 11.529], [1.31, 2.092, 14.199], [8.874, 3.632, 6.586], [10.361, 4.846, 8.761], [6.328, 4.178, 14.541], [3.841, 4.795, 6.064], [1.033, 4.197, 7.847], [7.846, 0.888, 7.175], [7.186, 1.231, 10.172], [4.725, 10.013, 10.179], [4.77, 3.497, 5.665], [6.986, 5.783, 11.974], [10.137, 0.864, 10.507], [3.116, 6.751, 14.457], [8.081, 8.376, 7.16], [1.217, 0.791, 8.497], [8.28, 4.819, 12.102], [1.856, 8.238, 7.678], [2.309, 6.344, 13.114], [0.611, 10.392, 9.683], [8.982, 2.022, 6.879], [10.392, 9.069, 9.13], [4.732, 6.729, 10.497], [3.964, 9.769, 11.61], [7.884, 5.921, 15.962], [2.26, 1.358, 7.394], [3.602, 4.779, 7.663], [3.718, 9.927, 8.887], [9.374, 0.998, 11.916], [2.317, 4.683, 5.472], [7.651, 2.815, 10.372], [0.956, 0.516, 14.067], [7.567, 8.204, 8.719], [1.594, 2.268, 6.245], [10.159, 4.002, 5.634], [4.715, 6.122, 5.742], [6.066, 3.047, 6.548], [7.393, 1.642, 14.395], [5.824, 8.901, 10.11], [0.318, 7.854, 8.153], [0.245, 6.421, 8.927], [1.61, 9.834, 10.801], [8.157, 9.908, 6.618], [2.159, 10.205, 13.37], [4.162, 3.597, 8.606], [9.454, 2.585, 12.257], [2.469, 9.327, 12.039], [7.372, 3.883, 6.024], [3.384, 2.216, 8.206], [7.768, 0.681, 8.76], [3.17, 9.232, 7.511], [5.41, 7.195, 6.752], [3.997, 4.031, 10.134], [7.237, 6.663, 10.674], [3.132, 9.274, 17.957], [5.585, 6.609, 8.267], [2.811, 0.039, 6.618], [5.567, 0.955, 10.275], [9.612, 7.793, 7.032], [8.996, 4.578, 7.908], [4.389, 8.449, 6.82], [5.712, 3.369, 8.12], [2.049, 7.772, 12.352], [4.282, 0.045, 25.1], [7.096, 5.807, 21.724], [5.754, 0.046, 23.715], [0.232, 0.12, 17.52], [2.989, 8.803, 25.472], [8.274, 7.044, 23.52], [0.655, 0.514, 19.373], [9.316, 1.335, 21.347], [2.543, 7.125, 21.348], [8.278, 3.545, 23.522], [8.978, 0.95, 16.796], [4.282, 3.546, 25.102], [6.866, 5.298, 24.006], [7.006, 1.889, 21.958], [0.466, 7.173, 18.343], [5.749, 7.047, 23.712], [0.183, 1.795, 25.523], [0.182, 8.797, 25.525], [0.913, 3.894, 14.885], [4.881, 2.336, 18.485], [5.681, 2.434, 20.413], [1.48, 1.832, 21.922], [1.964, 5.273, 21.932], [3.029, 0.047, 23.514], [5.43, 8.794, 25.528], [1.878, 9.137, 21.809], [9.534, 3.545, 25.103], [9.54, 9.126, 21.387], [1.616, 5.3, 24.001], [1.533, 9.002, 17.971], [9.964, 3.114, 19.618], [7.341, 3.45, 19.967], [1.619, 1.798, 23.999], [0.498, 7.049, 23.71], [6.341, 7.717, 19.261], [6.869, 1.796, 24.008], [7.1, 8.548, 21.846], [4.71, 3.999, 21.083], [7.778, 10.428, 21.297], [8.94, 6.963, 21.459], [5.754, 3.547, 23.715], [0.126, 5.128, 17.846], [1.618, 8.798, 23.998], [0.503, 0.047, 23.709], [0.18, 5.297, 25.525], [5.427, 5.297, 25.528], [9.602, 5.157, 21.51], [8.668, 3.343, 21.338], [9.532, 7.046, 25.102], [8.28, 0.04, 23.522], [7.225, 8.386, 16.739], [6.08, 0.381, 16.748], [3.852, 1.674, 21.17], [0.453, 0.141, 21.28], [3.027, 3.548, 23.518], [9.537, 0.044, 25.101], [8.24, 5.298, 25.476], [8.243, 1.798, 25.477], [2.864, 3.461, 21.414], [2.987, 5.302, 25.472], [2.185, 3.65, 19.43], [2.442, 6.311, 18.087], [6.867, 8.796, 24.005], [3.022, 7.056, 23.516], [0.501, 3.548, 23.71], [2.99, 1.799, 25.471], [4.279, 7.048, 25.1], [5.43, 1.796, 25.528], [3.978, 10.185, 21.294], [4.431, 2.29, 15.449], [8.24, 8.796, 25.478], [5.688, 7.082, 21.07], [3.722, 8.195, 16.895], [5.827, 0.187, 20.613], [0.691, 3.551, 18.486], [7.767, 8.412, 18.388], [6.765, 6.625, 13.416], [10.088, 0.242, 13.165], [3.154, 5.352, 12.166], [9.496, 3.499, 15.404], [4.728, 1.405, 16.965], [3.598, 9.42, 19.473], [0.84, 7.177, 20.238], [0.647, 10.278, 15.484], [2.349, 4.659, 16.018], [3.996, 6.425, 20.321], [7.97, 10.016, 19.176], [8.907, 7.126, 19.238], [8.193, 2.273, 15.857], [4.423, 8.378, 21.928], [6.406, 5.826, 15.092], [0.826, 2.28, 17.194], [1.038, 5.405, 13.597], [7.023, 3.01, 16.873], [9.883, 8.212, 15.19], [3.274, 0.266, 17.221], [2.949, 6.481, 16.374], [5.457, 2.377, 13.367], [1.15, 7.125, 16.137], [9.698, 8.724, 17.447]]}, "structure_after_r2SCAN": {"cell_angstrom": [10.5, 10.5, 31.0], "elements": "O Si Si Si O O O Si O O O Si Si O Si O Si Si Si O Si O O Si O O O Si Si O O O O O Si O O Si O O Si O O O O Si O O Si O O O O Si O Si O O O Si Si O O Si O O O O O O O O Hf O O Hf O O O O Hf O O Hf Hf O Hf O O O Hf O Hf O O O O O Hf O Hf O O O Hf O O Hf O O Hf Hf O O Hf O O O O Hf Hf O O O O Hf O Hf O O Hf O O O Hf O O O Hf O Hf O O Hf O O W W O O O O W O O O O O O O W O W O O O Pb O W Pb O O", "tags": "1110001111100100011011100101100111000101100000110010101100000111001000012121221112122112221111122121211122121111212222112211112222121122222211211111111111111111111111111111", "positions_angstrom": [[5.664, 4.843, 11.979], [4.355, 5.352, 11.07], [6.261, 7.44, 9.553], [1.159, 3.825, 6.26], [6.919, 7.622, 6.276], [6.469, 1.469, 6.497], [10.058, 4.178, 10.208], [8.844, 3.645, 11.139], [5.034, 6.124, 16.037], [7.836, 0.571, 11.537], [1.334, 2.23, 14.069], [8.874, 3.632, 6.586], [10.361, 4.846, 8.761], [6.677, 4.167, 14.62], [3.841, 4.795, 6.064], [1.033, 4.197, 7.847], [7.846, 0.888, 7.175], [7.181, 1.246, 10.157], [4.744, 10.026, 10.152], [4.77, 3.497, 5.665], [6.992, 5.814, 11.975], [10.093, 0.879, 10.46], [3.21, 6.871, 14.364], [8.081, 8.376, 7.16], [1.217, 0.791, 8.497], [8.26, 4.82, 12.083], [1.856, 8.238, 7.678], [2.319, 6.443, 13.08], [0.591, 10.406, 9.668], [8.982, 2.022, 6.879], [10.392, 9.069, 9.13], [4.758, 6.755, 10.487], [3.997, 9.775, 11.579], [7.945, 6.177, 16.043], [2.26, 1.358, 7.394], [3.602, 4.779, 7.663], [3.718, 9.927, 8.887], [9.371, 1.022, 11.884], [2.317, 4.683, 5.472], [7.635, 2.833, 10.36], [1.027, 0.645, 13.951], [7.567, 8.204, 8.719], [1.594, 2.268, 6.245], [10.159, 4.002, 5.634], [4.715, 6.122, 5.742], [6.066, 3.047, 6.548], [7.595, 1.61, 14.48], [5.848, 8.923, 10.09], [0.318, 7.854, 8.153], [0.245, 6.421, 8.927], [1.616, 9.914, 10.783], [8.157, 9.908, 6.618], [2.246, 10.344, 13.291], [4.162, 3.597, 8.606], [9.439, 2.602, 12.236], [2.491, 9.397, 11.999], [7.372, 3.883, 6.024], [3.384, 2.216, 8.206], [7.768, 0.681, 8.76], [3.17, 9.232, 7.511], [5.41, 7.195, 6.752], [4.035, 4.047, 10.137], [7.242, 6.681, 10.672], [3.339, 9.492, 17.82], [5.585, 6.609, 8.267], [2.811, 0.039, 6.618], [5.566, 0.976, 10.248], [9.612, 7.793, 7.032], [8.996, 4.578, 7.908], [4.389, 8.449, 6.82], [5.712, 3.369, 8.12], [2.02, 7.868, 12.332], [4.585, 0.396, 24.912], [7.378, 6.132, 21.554], [6.058, 0.397, 23.527], [0.599, 0.383, 17.397], [3.293, 9.153, 25.284], [8.578, 7.395, 23.333], [1.014, 0.941, 19.206], [9.597, 1.684, 21.172], [2.839, 7.47, 21.178], [8.581, 3.896, 23.334], [9.286, 1.221, 16.799], [4.586, 3.896, 24.915], [7.17, 5.649, 23.819], [7.276, 2.255, 21.762], [0.655, 7.445, 18.29], [6.053, 7.397, 23.525], [0.486, 2.146, 25.335], [0.486, 9.148, 25.338], [1.008, 3.98, 14.909], [4.885, 2.589, 18.352], [5.945, 2.763, 20.189], [1.761, 2.201, 21.745], [2.281, 5.618, 21.756], [3.332, 0.397, 23.326], [5.733, 9.145, 25.34], [2.181, 9.498, 21.597], [9.838, 3.896, 24.915], [9.838, 9.509, 21.191], [1.919, 5.651, 23.813], [1.76, 9.199, 18.016], [10.178, 3.38, 19.396], [7.59, 3.785, 19.746], [1.923, 2.148, 23.812], [0.802, 7.4, 23.522], [6.567, 8.082, 19.021], [7.173, 2.146, 23.82], [7.398, 8.89, 21.656], [4.988, 4.329, 20.861], [8.069, 10.779, 21.128], [9.318, 7.307, 21.29], [6.058, 3.897, 23.528], [0.254, 5.437, 17.749], [1.922, 9.149, 23.81], [0.807, 0.398, 23.521], [0.484, 5.648, 25.338], [5.731, 5.648, 25.341], [9.882, 5.461, 21.319], [8.912, 3.684, 21.131], [9.835, 7.397, 24.915], [8.584, 0.39, 23.334], [7.645, 8.812, 16.513], [5.962, 0.43, 16.835], [4.142, 2.008, 21.047], [0.753, 0.518, 21.102], [3.33, 3.899, 23.331], [9.84, 0.394, 24.914], [8.544, 5.649, 25.288], [8.546, 2.149, 25.29], [3.148, 3.801, 21.229], [3.29, 5.653, 25.284], [2.388, 3.987, 19.278], [2.607, 6.567, 18.039], [7.171, 9.147, 23.818], [3.326, 7.406, 23.329], [0.805, 3.899, 23.522], [3.294, 2.15, 25.283], [4.582, 7.399, 24.913], [5.734, 2.146, 25.341], [4.288, 10.523, 21.106], [4.572, 2.417, 15.313], [8.544, 9.146, 25.291], [6.001, 7.415, 20.864], [3.881, 8.426, 16.734], [6.124, 0.538, 20.423], [0.92, 3.866, 18.302], [8.025, 8.78, 18.221], [6.856, 6.665, 13.417], [10.145, 0.282, 13.104], [3.103, 5.437, 12.094], [9.562, 3.74, 15.38], [4.716, 1.59, 16.886], [3.957, 9.76, 19.261], [0.993, 7.455, 20.216], [0.765, 10.439, 15.383], [2.445, 4.874, 16.017], [4.282, 6.772, 20.145], [8.237, 10.359, 19.026], [9.106, 7.47, 19.136], [8.343, 2.436, 15.87], [4.724, 8.709, 21.727], [6.554, 5.859, 15.086], [1.081, 2.652, 16.929], [1.077, 5.517, 13.638], [7.129, 3.003, 16.946], [9.82, 8.479, 15.15], [3.172, 0.511, 17.076], [3.021, 6.698, 16.284], [5.756, 2.412, 13.323], [1.302, 7.398, 16.081], [9.972, 9.034, 17.411]]}, "run_times": ["melt and quench of 2 cells with the learned potential PET-MAD, 64 runs (172 atoms): 2,232 to 5,396 s each on 4 vCPUs (AMD EPYC, Intel Xeon).", "r²SCAN relaxation, 128 runs (172 atoms): 120 to 1,000 s each on 16 vCPUs (AMD EPYC, Intel Xeon).", "HSE06 single point, 4 runs (172 atoms): 479 to 562 s each on 16 vCPUs (AMD EPYC)."]}